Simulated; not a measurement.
{"title": "Zn(C₂H₅)₂(g) → ZnC₂H₅* + C₂H₅*, at the two atoms of one dimer (bare In and bare P) on InP(001)-2×4 with mixed dimers", "sort": "dissociative adsorption", "process": "epitaxy on InP from the vapour, or its doping, pretreatment or contamination", "equation": "Zn(C₂H₅)₂(g) → ZnC₂H₅* + C₂H₅*", "surface": "InP(001)-2×4 with mixed dimers: one In–P dimer on a whole layer of paired In atoms. It is clean. The site is the two atoms of one dimer (In and P), which are bare. In the equation, * marks a group on the surface.", "molecules": ["diethylzinc"], "series": [{"series": "dissociative adsorption, as the reaction changes (crystal: InP; face: (001)-2×4 with mixed dimers; cover of the other sites: none; at the two atoms of one dimer (bare In and bare P))", "what_changes": "the reaction", "here": "Zn(C₂H₅)₂(g) → ZnC₂H₅* + C₂H₅*"}, {"series": "dissociative adsorption, as the crystal changes (reaction: Zn(C₂H₅)₂(g) → ZnC₂H₅* + C₂H₅*; face: (001)-2×4 with mixed dimers; cover of the other sites: none; site: the two atoms of one dimer)", "what_changes": "the crystal", "here": "InP, at the two atoms of one dimer (bare In and bare P)"}, {"series": "dissociative adsorption, as the face changes (reaction: Zn(C₂H₅)₂(g) → ZnC₂H₅* + C₂H₅*; crystal: InP; cover of the other sites: none)", "what_changes": "the face", "here": "(001)-2×4 with mixed dimers, at the two atoms of one dimer (bare In and bare P)"}], "method": {"slab": "The slab has 7 atomic layers, and was built at the bulk's r²SCAN+rVV10 lattice constants. Its lowest two layers are held, as is the underside's ending of H on three dangling bonds in four. The top's reconstruction and cover were chosen, and weren't tested against others. For this record DFT relaxed all but the 56 held atoms of the slab's 124 (In₅₀P₅₀H₂₄), in a periodic cell of 16.65 by 16.65 Å at 90° (2.77 nm²) that is 27.5 Å high.", "dft": "Plane-wave PAW DFT in our DFT code, with a cutoff of 510 eV (around which the plane waves fade out), the single k-point (0.25, 0.25), Gaussian smearing of 0.02 eV and a dipole correction. Each gas is one molecule in a box, at the same cutoff. Structures were converged on r²SCAN+rVV10's own forces, to 0.03 eV/Å unless a doubt says otherwise, by our optimiser, in which a learned potential only chooses the next point. Each energy is then a single point with a search for lower electronic states, magnetic ones included. The values in HSE06-D3(BJ), rev-vdW-DF2, RPBE and ωB97M-V are such single points on r²SCAN+rVV10's structures, and not those methods' own minima or saddles. RPBE has no dispersion term, so can put a state that dispersion binds, as it does a large adsorbed molecule, far too high. The values on a finer k-mesh are single points on the same structures. VASP 6.6.1 repeated r²SCAN+rVV10's single points, with its own PAW datasets and a cutoff of 600 eV.", "search": "Paths were searched with the potential PET-MAD (PET-MAD-S 1.6, learned from r²SCAN without spin), with D3(BJ) added. From 2 choices of reacting atoms it relaxed 112 poses with the bonds half made, tried to climb from 16 of them to saddles, and drove the bonds from 10 other starts, and found 17 paths, repeats included. The choices were of these sorts: ZnC₂H₅ goes to the In atom and C₂H₅ to the P atom; ZnC₂H₅ goes to the P atom and C₂H₅ to the In atom. 2 of the lowest paths were then tried in DFT. The record gives one that runs downhill from the gas if there is one, and otherwise the lowest, preferring those without side reactions. A lower path, or another reaction altogether, may exist. Any barrier between the gas and the path's start wasn't searched for in DFT.", "warnings": "The optimiser's points go through the program's interface for dynamics, which can warn of a trajectory's energy whenever the search jumps to an unrelated structure. A real change of electronic state at a given structure shows against its single point, and is then listed as a doubt."}, "known_errors": ["This sort of step missed our check against measurements. Against 3 measured activation energies of hydrides' and HCl's sticking on Si(001) and Ge(001), with zero-point terms added and the lowest of our mechanisms for each, r²SCAN+rVV10 was off by 0.33 eV on average (98% of their mean size), and too low in each. On the same structures the error was 0.26 eV (77%) in HSE06-D3(BJ), 0.21 eV (62%) in rev-vdW-DF2, 0.19 eV (57%) in RPBE. An apparent activation energy of sticking is only a rough measure of the saddle's energy from the gas.", "In 94 random steps of this kind, a second search with two to four times the tries found a path more than 0.1 eV lower, or one with no barrier, in 6, where barriers averaged 1.0 eV. Six slower ones hadn't ended, and neither search can find a mechanism that wasn't among its routes.", "On our structures, mostly of non-metals, VASP's single points repeated 133 of r²SCAN+rVV10's barriers to 0.008 eV on average (1% of their mean size), and 159 reaction energies to 0.012 eV (1%). A finer k-mesh moved such values by under 0.01 eV on average (under 1%), and by 0.17 eV at most.", "Energies are electronic ones, extrapolated to no smearing, with no zero-point, thermal or entropy terms and no spin–orbit coupling. They hold for this slab and coverage, and the slab's size wasn't varied for this case."], "reacting_bonds": {"site_and_mechanism": "ZnC₂H₅ goes to the P atom and C₂H₅ to the In atom", "bonds_to_form": ["Zn125–P3", "C126–In2"], "bonds_to_break": ["Zn125–C126"]}, "outcome": "No barrier was found along this path. DFT followed it downhill to the reacted state. It starts 0.12 eV below the reactants apart, with the gas's nearest atom 3.6 Å from one of the surface's. The gas can also stay whole, as the adsorbed complex, and the barrier from that is unknown.", "values": [{"quantity": "barrier from the path's start to its end", "definition": "No saddle was found, in r²SCAN+rVV10. The other methods didn't test that.", "eV": {"r²SCAN+rVV10": 0.0}}, {"quantity": "adsorption energy", "definition": "The energy of the adsorbed complex less that of the reactants apart. It's negative where the gas binds, before it reacts. Only places near the reacting sites were searched.", "eV": {"r²SCAN+rVV10": -0.73, "HSE06-D3(BJ)": -0.8, "rev-vdW-DF2": -0.5, "RPBE": 0.23, "ωB97M-V": -0.7, "r²SCAN+rVV10 on a finer k-mesh": -0.73, "r²SCAN+rVV10 in VASP": -0.74}, "agreement": "The slab's 4 methods with dispersion agree on the sign, and span 0.30 eV, or 41% of r²SCAN+rVV10's value. RPBE, without dispersion, has the opposite sign to r²SCAN+rVV10."}, {"quantity": "reaction energy", "definition": "The energy of the path's end less that of the reactants apart. It's negative where the step releases energy. The product is the minimum in which this path ends, and may not be the lowest.", "eV": {"r²SCAN+rVV10": -1.38, "HSE06-D3(BJ)": -1.51, "rev-vdW-DF2": -1.16, "RPBE": -0.61, "ωB97M-V": -1.4, "r²SCAN+rVV10 on a finer k-mesh": -1.38, "r²SCAN+rVV10 in VASP": -1.38}, "agreement": "The slab's 4 methods with dispersion agree on the sign, and span 0.35 eV, or 25% of r²SCAN+rVV10's value. RPBE, without dispersion, has the same sign as r²SCAN+rVV10."}], "states": {"about": "All of these are r²SCAN+rVV10's, unless a key names another method. An atom's number is its place in the cell, and a bonded neighbour is any atom within about 1.3 times the sum of the covalent radii, which at a saddle can be a mere contact. Energies count from the surface before the step, with any arriving gas far away. A slab's gap and edges are those of the whole thin slab at its k-points, surface states and underside included, so they aren't the material's own. Those points omit Γ, so they can overstate even the slab's gap, and serve only to compare states. Where a molecule has no bound empty level, its LUMO is a state of its box. The dipole is the whole cell's, and is positive where its positive end is on top.", "in_order": [{"state": "the surface before the step", "is": "a minimum", "bonded_neighbours_Å": {"In2": "P3 2.56, In11 2.82, In10 2.82", "P3": "In15 2.56, In14 2.56, In2 2.56"}, "bader_charges_e": {"In2": 0.45, "P3": -0.83}, "gap_eV": {"r²SCAN+rVV10": 1.38, "HSE06-D3(BJ)": 1.7}, "band_edges_from_the_vacuum_eV": {"r²SCAN+rVV10": {"highest_filled": -4.67, "lowest_empty": -3.29}, "HSE06-D3(BJ)": {"highest_filled": -4.77, "lowest_empty": -3.07}}, "dipole_e_Å": 0.25}, {"state": "the arriving gas", "is": "a molecule of ZnC₄H₁₀", "lengths_Å": {"Zn125–C126": 1.93}, "bonded_neighbours_Å": {"Zn125": "C133 1.93, C126 1.93", "C126": "H132 1.10, H131 1.10, C127 1.53, Zn125 1.93"}, "bader_charges_e": {"Zn125": 0.78, "C126": -0.31}, "homo_lumo_gap_eV": {"r²SCAN+rVV10": 5.11, "HSE06-D3(BJ)": 5.47}}, {"state": "the adsorbed complex", "is": "a minimum off the path, the lowest that was found with the gas whole, which may lie at another site", "energy_eV": -0.73, "lengths_Å": {"Zn125–C126": 1.97, "Zn125–P3": 2.55, "H128–In4": 2.47}, "bonded_neighbours_Å": {"P3": "Zn125 2.55, In2 2.56, In14 2.56, In15 2.56", "In4": "P1 2.57, In18 2.82, In19 2.83", "Zn125": "C133 1.96, C126 1.97, P3 2.55", "C126": "H131 1.10, H132 1.10, C127 1.52, Zn125 1.97", "H128": "C127 1.11"}, "bader_charges_e": {"P3": -0.88, "In4": 0.51, "Zn125": 0.78, "C126": -0.29, "H128": -0.1, "sum over the atoms from the gas": -0.13}, "gap_eV": {"r²SCAN+rVV10": 1.37, "HSE06-D3(BJ)": 1.72}, "dipole_e_Å": 0.12}, {"state": "the path's start", "is": "no minimum, but the point from which DFT's free relaxation began, as the potential's search placed it", "energy_eV": -0.12, "lengths_Å": {"Zn125–P3": 4.63, "C126–In2": 4.58, "Zn125–C126": 1.93}}, {"state": "the path's end", "is": "a minimum", "energy_eV": -1.38, "lengths_Å": {"Zn125–P3": 2.22, "C126–In2": 2.19, "Zn125–C126": 4.28}, "bonded_neighbours_Å": {"In2": "C126 2.19, P3 2.75, In11 2.84, In10 2.85", "P3": "Zn125 2.22, In15 2.59, In14 2.59, In2 2.75", "Zn125": "C133 1.94, P3 2.22", "C126": "H131 1.09, H132 1.09, C127 1.52, In2 2.19"}, "bader_charges_e": {"In2": 0.65, "P3": -0.94, "Zn125": 0.68, "C126": -0.29, "sum over the atoms from the gas": -0.05}, "gap_eV": {"r²SCAN+rVV10": 1.36, "HSE06-D3(BJ)": 1.7}, "dipole_e_Å": 0.47}]}, "structures": {"about": "Positions in Å of the reacting groups and the atoms that hold them, with the vacuum along +z. The slab is periodic in its plane, so two bonded atoms may be printed a cell apart. The minima and saddles are r²SCAN+rVV10's.", "the path's start": "In2 8.38 7.43 15.53; P3 8.38 9.98 15.86; In10 6.03 6.26 14.46; In11 10.74 6.30 14.45; In14 6.47 10.34 14.18; In15 10.30 10.31 14.18; Zn125 7.16 8.62 20.12; C126 8.25 7.03 20.08; C127 7.51 5.83 20.71; H128 8.17 4.98 20.88; H129 7.07 6.09 21.68; H130 6.70 5.48 20.07; H131 8.61 6.77 19.08; H132 9.15 7.25 20.68; C133 6.02 10.13 20.50; C134 6.13 11.39 19.64; H135 5.54 12.21 20.07; H136 7.16 11.74 19.54; H137 5.76 11.21 18.62; H138 4.98 9.77 20.53; H139 6.26 10.38 21.55", "the path's end": "In2 8.41 7.14 16.13; P3 8.39 9.84 15.57; In10 6.23 6.30 14.49; In11 10.57 6.33 14.47; In14 6.33 10.34 14.08; In15 10.45 10.32 14.08; Zn125 8.41 11.33 17.21; C126 8.28 7.19 18.31; C127 7.00 7.85 18.80; H128 6.96 7.91 19.90; H129 6.91 8.88 18.43; H130 6.11 7.31 18.47; H131 8.36 6.16 18.66; H132 9.17 7.72 18.67; C133 8.44 12.50 18.75; C134 8.44 14.01 18.51; H135 8.46 14.58 19.44; H136 9.32 14.32 17.93; H137 7.55 14.33 17.96; H138 7.57 12.23 19.36; H139 9.32 12.22 19.33"}, "run_times": ["relaxations with the learned potential PET-MAD and D3(BJ) (124 atoms): 37 s on 8 vCPUs (AMD EPYC).", "search for the step's paths with the learned potential PET-MAD and D3(BJ) (139 atoms): 2,285 s on 16 vCPUs (AMD EPYC).", "r²SCAN+rVV10 relaxation in our DFT code, with the learned potential PET-MAD choosing the steps, 4 runs (124 to 139 atoms): 104 to 664 s each on 16 vCPUs (AMD EPYC, Intel Xeon).", "r²SCAN+rVV10 single point in our DFT code, with a search for lower electronic states, 6 runs (124 to 139 atoms): 199 to 469 s each on 16 vCPUs (AMD EPYC, Intel Xeon).", "r²SCAN+rVV10 relaxation of a molecule in our DFT code, with the learned potential PET-MAD choosing the steps (15 atoms): 31 s on 8 vCPUs (AMD EPYC).", "r²SCAN+rVV10 single point of a molecule in our DFT code, with a search for lower electronic states, 2 runs (15 atoms): 25 to 69 s each on 8 vCPUs (AMD EPYC, Intel Xeon).", "r²SCAN+rVV10 search for saddles and their ends in our DFT code, with the learned potential PET-MAD choosing the steps (139 atoms): 6,395 s on 16 vCPUs (Intel Xeon).", "rev-vdW-DF2 single point of a molecule in our DFT code, with a search for lower electronic states (15 atoms): 20 s on 8 vCPUs (AMD EPYC).", "RPBE single point of a molecule in our DFT code, with a search for lower electronic states (15 atoms): 10 s on 8 vCPUs (AMD EPYC).", "HSE06-D3(BJ) single point of a molecule in our DFT code, with a search for lower electronic states (15 atoms): 30 s on 8 vCPUs (AMD EPYC).", "ωB97M-V single point of a molecule in our DFT code, with a search for lower electronic states (15 atoms): 63 s on 8 vCPUs (AMD EPYC).", "rev-vdW-DF2 single point in our DFT code, with a search for lower electronic states (124 atoms): 137 s on 16 vCPUs (AMD EPYC).", "RPBE single point in our DFT code, with a search for lower electronic states (124 atoms): 253 s on 16 vCPUs (Intel Xeon).", "HSE06-D3(BJ) single point in our DFT code, with a search for lower electronic states (124 atoms): 2,282 s on 16 vCPUs (Intel Xeon).", "a run of our DFT code that needed more memory, 2 runs (124 to 139 atoms): 701 to 2,548 s each on 16 vCPUs (AMD EPYC, Intel Xeon).", "ωB97M-V single point in our DFT code, with a search for lower electronic states (124 atoms): 4,007 s on 32 vCPUs (AMD EPYC 9755).", "r²SCAN+rVV10 single point in our DFT code, with a search for lower electronic states (124 atoms): 690 s on 60 vCPUs (Intel Xeon).", "rev-vdW-DF2 single points on 2 structures in our DFT code, with a search for lower electronic states (139 atoms): 399 s on 16 vCPUs (Intel Xeon).", "RPBE single points on 2 structures in our DFT code, with a search for lower electronic states (139 atoms): 804 s on 16 vCPUs (Intel Xeon).", "HSE06-D3(BJ) single points on 2 structures in our DFT code, with a search for lower electronic states (139 atoms): 7,708 s on 16 vCPUs (Intel Xeon).", "ωB97M-V single points on 2 structures in our DFT code, with a search for lower electronic states (139 atoms): 13,908 s on 32 vCPUs (Intel Xeon).", "r²SCAN+rVV10 single points on 2 structures in our DFT code, with a search for lower electronic states (139 atoms): 1,233 s on 60 vCPUs (Intel Xeon).", "r²SCAN+rVV10 force constants by finite differences in our DFT code, 3 runs (124 to 139 atoms): 1,588 to 4,668 s each on 16 vCPUs (Intel Xeon).", "r²SCAN+rVV10 force constants by finite differences in our DFT code (15 atoms): 206 s on 8 vCPUs (AMD EPYC)."]}